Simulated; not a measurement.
{"formula": "CoAu2Sn4", "space_group": "C2/m", "property": "relaxed structure and formation energy", "method": {"name": "r²SCAN", "program": "dft", "known_error": "On magnetic metals in our tests, it missed measured formation enthalpies by 0.08 eV per atom and volumes by 2% on average. Its competing phases and elements may have used any of our builds. Put on one zero, their energies agreed within 0.13 meV per atom in nine of ten, but about one magnetic run in fifty ended in another state."}, "notes": ["A learned potential took the relaxation's first steps, and DFT finished it. No distortion of lower symmetry was looked for, except any that an order of spins or orbitals brings, so the crystal may be unstable against one.", "The values with spin–orbit coupling rest on a further run, with no atom moved and the spins started along c. All the others leave it out.", "The hull is built from a list of measured and predicted phases of these elements, in the same method. Most of those were relaxed by a learned potential and then loosely by DFT, which in a few left the potential's cell as it was.", "In our tests the cohesive energies of 22 transition metals missed by 0.4 eV per atom on average, and a compound carries its elements' errors in proportion.", "The states at the Fermi level are averaged over about 0.1 eV.", "A label such as Sn1 counts that element's sites, in the structure's order.", "The formation energy is relative to ferromagnetic fcc Co (lower in r²SCAN than its usual form), fcc Au and grey Sn.", "Our list of phases has no other structure of this formula, so none was compared.", "r²SCAN puts the magnetic metals Cr, Fe and Co too low in energy beside many of their compounds, so one that has been made can seem unstable, most of all where that element is among its competing phases. In our tests, the formation energies of CoSb, Co₂P, Zr₂Co, HfCo₂, FeGe, FeSi and Cr₃Si lay about 0.1 to 0.2 eV per atom above measured ones, but those of Pt's alloys with Cr or Fe (CrPt₃, FePt, FePt₃ and Fe₃Pt) lay about as far below. r²SCAN puts grey tin, the reference for Sn, about 0.1 eV per atom too far below white tin, the metal (against the real difference in Mehl et al., arXiv:2010.07168). So a metal's formation energy can be about 0.1 eV too high for each Sn atom, as our fit to measured intermetallics also finds, with a wide scatter. That changes its energy above the hull only where elemental Sn is a competing phase.", "r²SCAN can give a metal moments that are too large, or that the real one lacks, and can choose the wrong order."], "values": {"formation_energy_eV_per_atom": -0.055, "energy_above_hull_meV_per_atom": 27, "cohesive_energy_eV_per_atom": 3.57, "band_gap_eV": 0.0, "states_at_fermi_level_per_eV_per_atom": 0.41, "unenhanced_sommerfeld_coefficient_mJ_per_K2_per_mol_of_atoms": 0.96, "density_g_per_cm3": 10.13, "volume_Å3_per_atom": 21.73, "magnetic_order": "ferromagnetic", "kind_of_order_is_decided_in_this_method": true, "net_moment_μB_per_formula_unit": 0.69, "formation_energy_with_spin_orbit_eV_per_atom": -0.064, "band_gap_with_spin_orbit_eV": 0.0, "states_at_fermi_level_with_spin_orbit_per_eV_per_atom": 0.4, "dimensions_of_bonding": 3, "is_polar": false, "nearest_neighbours_Å": {"Co–Sn": 2.58, "Au–Sn": 2.76}, "neighbours": {"Co": "6 Sn (2 at 2.58 and 4 at 2.61 Å) and 2 Au at 2.79 Å", "Au": "6 Sn (1 at 2.76, 2 at 2.78 and 3 at 2.83 Å) and 1 Co at 2.79 Å", "Sn1": "1 Co at 2.58 Å, 3 Au (2 at 2.78 and 1 at 2.83 Å) and 3 Sn (1 at 3.09 and 2 at 3.34 Å)", "Sn2": "2 Co at 2.61 Å, 3 Au (1 at 2.76 and 2 at 2.83 Å) and 3 Sn (1 at 3.19 and 2 at 3.34 Å)"}, "shortest_distances_of_other_pairs_Å": {"Au–Au": 3.91}, "lowest_mixture_of_other_formulas": [{"formula": "Au2Sn3", "space_group": "Pnma", "share_of_atoms": 0.714, "formation_energy_eV_per_atom": -0.115, "structure_is_from": "our own calculations"}, {"formula": "Co", "share_of_atoms": 0.143}, {"formula": "Sn", "share_of_atoms": 0.143}], "energy_above_that_mixture_meV_per_atom": 27}, "structure": {"cell": {"a": 12.861, "b": 4.123, "c": 6.731, "beta": 121.55}, "sites": [["Co", "2a", 0, 0, 0], ["Au", "4i", 0.2542, 0, 0.2574], ["Sn", "4i", 0.1036, 0, 0.448], ["Sn", "4i", 0.3923, 0, 0.0516]], "relaxed_in": "r²SCAN", "before_relaxation": {"source": "a calculated one from the Alexandria database", "space_group": "C2/m", "cell": {"a": 13.013, "b": 4.071, "c": 6.841, "beta": 120.83}, "sites": [["Co", "2a", 0, 0, 0], ["Au", "4i", 0.2547, 0, 0.2622], ["Sn", "4i", 0.0998, 0, 0.4407], ["Sn", "4i", 0.3908, 0, 0.0518]]}}, "run_times": {"relaxation_and_ground_state": ["The learned potential PET-OMat, first guess at the structure, which DFT may not use (7 atoms): 9 s on 4 vCPUs (AMD EPYC).", "r²SCAN single point, 6 runs (7 atoms): from 15 s (240 k-points, light settings) to 32 s (270 k-points, spin-polarised, light settings) on 4 vCPUs (AMD EPYC), summing to 2.5 min.", "r²SCAN single point, 11 runs (spin-polarised): from 11 s (7 atoms, 288 k-points, light settings) to 94 s (28 atoms, 160 k-points) on 16 vCPUs (AMD EPYC), summing to 6.1 min.", "r²SCAN relaxation, 4 runs (spin-polarised): from 21 s (7 atoms, 270 k-points, 6 steps) to 2.4 min (28 atoms, 160 k-points, 4 steps) on 16 vCPUs (AMD EPYC), summing to 4.1 min.", "r²SCAN single point (14 atoms, 120 k-points, spin-polarised, light settings): 80 s on 16 vCPUs (AMD EPYC).", "r²SCAN single point with band energies (7 atoms, 640 k-points, bands at 414 k-points, spin-polarised): 36 s on 16 vCPUs (AMD EPYC).", "r²SCAN single point with density of states (7 atoms, 135 k-points, 1,080-point k-mesh for the density of states, spin-polarised): 17 s on 16 vCPUs (AMD EPYC).", "r²SCAN+SOC single point with density of states (7 atoms, 135 k-points, 1,080-point k-mesh for the density of states): 64 s on 16 vCPUs (AMD EPYC).", "Together these used 3.8 vCPU-hours."]}}